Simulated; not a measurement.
{"formula": "CsRbSn2Cl6", "space_group": "C2/c", "property": "relaxed structure and formation energy", "method": {"name": "r²SCAN+rVV10", "program": "dft"}, "notes": ["A learned potential took the relaxation's first steps, and DFT finished it. No distortion of lower symmetry was looked for, except any that an order of spins or orbitals brings, so the crystal may be unstable against one.", "The values with spin–orbit coupling rest on a further run, with no atom moved. All the others leave it out.", "The hull is built from a list of measured and predicted phases of these elements, in the same method. Most of those were relaxed by a learned potential and then loosely by DFT, which in a few left the potential's cell as it was.", "A label such as Cl1 counts that element's sites, in the structure's order.", "The formation energy is relative to bcc Cs, bcc Rb, grey Sn and Cl₂ molecules.", "Our list of phases has no other structure of this formula, so none was compared.", "The gap of a halide in r²SCAN+rVV10 is typically 25 to 35% too narrow, by our tests."], "values": {"formation_energy_eV_per_atom": -1.644, "energy_above_hull_meV_per_atom": 63, "cohesive_energy_eV_per_atom": 3.29, "band_gap_eV": 3.26, "gap_is_direct": false, "least_direct_gap_eV": 3.29, "density_g_per_cm3": 2.94, "volume_Å3_per_atom": 37.75, "magnetic_order": "none", "formation_energy_with_spin_orbit_eV_per_atom": -1.64, "band_gap_with_spin_orbit_eV": 3.23, "least_direct_gap_with_spin_orbit_eV": 3.24, "dimensions_of_bonding": 3, "is_polar": false, "nearest_neighbours_Å": {"Sn–Cl": 2.5, "Rb–Cl": 3.36, "Cs–Cl": 3.41}, "neighbours": {"Cs": "8 Cl at 3.41 to 3.89 Å", "Rb": "8 Cl at 3.36 to 3.54 Å", "Sn": "3 Cl (1 at 2.50, 1 at 2.51 and 1 at 2.53 Å) [SnCl₃ trigonal pyramid]", "Cl1": "1 Sn at 2.50 Å, 1 Rb at 3.36 Å and 2 Cs at 3.41 and 3.47 Å", "Cl2": "1 Sn at 2.51 Å, 1 Rb at 3.54 Å and 1 Cs at 3.89 Å", "Cl3": "1 Sn at 2.53 Å, 2 Rb at 3.37 and 3.44 Å and 1 Cs at 3.54 Å"}, "shortest_distances_of_other_pairs_Å": {"Sn–Sn": 3.91}, "lowest_mixture_of_other_formulas": [{"formula": "CsSnCl3", "space_group": "P2_1/c", "share_of_atoms": 0.5, "formation_energy_eV_per_atom": -1.724, "structure_is_from": "the Materials Project"}, {"formula": "RbSnCl3", "space_group": "P2_1/c", "share_of_atoms": 0.5, "formation_energy_eV_per_atom": -1.691, "structure_is_by_analogy": true}], "energy_above_that_mixture_meV_per_atom": 63}, "structure": {"cell": {"a": 11.392, "b": 14.927, "c": 10.327, "beta": 120.71}, "sites": [["Cs", "4e", 0, 0.083, 0.25], ["Rb", "4e", 0, 0.7306, 0.25], ["Sn", "8f", 0.1419, 0.3972, 0.1964], ["Cl", "8f", 0.1055, 0.0955, 0.6293], ["Cl", "8f", 0.1608, 0.4582, 0.981], ["Cl", "8f", 0.1646, 0.2366, 0.133]], "relaxed_in": "r²SCAN+rVV10", "before_relaxation": {"source": "a calculated one from the Alexandria database", "space_group": "C2/c", "cell": {"a": 11.825, "b": 15.652, "c": 10.425, "beta": 120.03}, "sites": [["Cs", "4e", 0, 0.082, 0.25], ["Rb", "4e", 0, 0.7359, 0.25], ["Sn", "8f", 0.1413, 0.3989, 0.1984], ["Cl", "8f", 0.1121, 0.0935, 0.6364], ["Cl", "8f", 0.1468, 0.4532, 0.9729], ["Cl", "8f", 0.1567, 0.2419, 0.1389]]}}, "notes_on_the_results": {"notes": ["No moments survive from a start with parallel spins.", "The band gap is indirect, from the zone-boundary point k = (0, 1, 0) to a point near k = (0.79, 0, −0.19). At their nearest, the two edges' k-points lie 0.23 Å⁻¹ apart. The least direct gap lies at a point near k = (0.17, 1, 0.1). Here k is in the reciprocal axes of the conventional cell."], "on_the_method": {"known_error": "On compounds with a large volume per atom in our tests, it missed measured formation enthalpies by 0.06 eV per atom and volumes by 1.7% on average. Its competing phases and elements may have used any of our builds. Put on one zero, their energies agreed within 0.13 meV per atom in nine of ten, but about one magnetic run in fifty ended in another state."}}, "run_times": {"relaxation_and_ground_state": ["The learned potential PET-MAD, first guess at the structure, which DFT may not use (20 atoms): 12 s on 4 vCPUs (AMD EPYC).", "r²SCAN+rVV10 single point (20 atoms, 16 k-points, spin-polarised): 13 s on 16 vCPUs (Intel Xeon).", "r²SCAN+rVV10 single point (20 atoms, 12 k-points): 10 s on 4 vCPUs (AMD EPYC).", "r²SCAN+rVV10 relaxation, 2 runs (20 atoms): 11 s (60 k-points, 2 steps) and 33 s (16 k-points, 10 steps) on 16 vCPUs.", "r²SCAN+rVV10 single point with band energies, 3 runs (20 atoms, 16 k-points): from 20 s (bands at 33 k-points) to 43 s (bands at 56 k-points) on 16 vCPUs (Intel Xeon), summing to 86 s.", "r²SCAN+rVV10+SOC single point with band energies (20 atoms, 12 k-points, bands at 11 k-points): 26 s on 16 vCPUs (Intel Xeon).", "Together these used 47 vCPU-minutes."]}}